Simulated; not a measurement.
{"formula": "Pt7In3", "space_group": "C2/m", "property": "plasma frequency and Fermi velocity", "method": {"name": "r²SCAN", "program": "The DFT code and BoltzTraP2 26.3.1", "known_error": "In our tests on 28 metals, its plasma frequencies missed the measured ones by 13% in the median and were mostly too high, most of all in the magnets Fe and FeSn, at 1.7 and 2.6 times the measured."}, "notes": ["BoltzTraP2 interpolated the bands from 2806 irreducible k-points. The sums over the Fermi surface are at 300 K, without spin–orbit coupling. The plasma frequency is Drude's, unscreened. All electrons are taken to have one mean free path λ, which isn't calculated. Correlations that make electrons heavier are left out."], "caution": "The crystal's structure or ground state is in some doubt; see the notes after the results.", "structure": {"cell": {"a": 14.574, "b": 4.07, "c": 5.725, "beta": 103.7}, "sites": [["Pt", "2a", 0, 0, 0], ["Pt", "4i", 0.201, 0, 0.6107], ["Pt", "4i", 0.3953, 0, 0.1828], ["Pt", "4i", 0.4025, 0, 0.6876], ["In", "2c", 0, 0, 0.5], ["In", "4i", 0.1945, 0, 0.1214]], "relaxed_in": "r²SCAN", "starting_structure": "a calculated one, made by putting other elements into a structure from the Materials Project or the Crystallography Open Database and relaxing it with the learned potential PET-OMat"}, "values": {"plasma_frequency_eV": 3.61, "rms_fermi_velocity_1e5_m_per_s": 4.03, "resistivity_times_mean_free_path_1e-16_ohm_m2": 17.2, "lowest_plasma_frequency_eV": 2.88, "highest_plasma_frequency_eV": 4.38, "resistivity_times_mean_free_path_along_best_axis_1e-16_ohm_m2": 13.7, "resistivity_times_mean_free_path_along_worst_axis_1e-16_ohm_m2": 24.2}, "ground_state": {"method": "r²SCAN", "program": "dft", "energy_above_hull_meV_per_atom": 38, "magnetic_order": "none"}, "notes_on_the_results": {"notes": ["The plasma frequency is 4.38 eV at 7° from the normal to the bc plane, 3.40 along b and 2.88 at 7° from c, with a root mean square of 3.61. On their own k-mesh, these sums have 0.51 states per eV and atom at the Fermi level.", "The resistivity times λ is 13.7 × 10⁻¹⁶ Ω m² at 9° from the normal to the bc plane, 16.7 along b and 24.2 at 9° from c, with a harmonic mean of 17.2.", "The remaining notes are on the crystal's structure and ground state.", "Learned potentials relaxed some other structures of this formula and put them higher, and DFT didn't calculate them, so one may still be lower."]}, "run_times": {"this_property": ["r²SCAN single point with band energies, 9 runs (10 atoms, 280 k-points): from 11 s (bands at 128 k-points) to 27 s (bands at 947 k-points) on 16 vCPUs (AMD EPYC), summing to 2.7 min.", "BoltzTraP2, band interpolation and Boltzmann transport, 4 runs (10 atoms, 6 bands): from 6 s (128 irreducible k-points) to 46 s (2,806 irreducible k-points) on 4 vCPUs (AMD EPYC), summing to 67 s.", "Together these used 47 vCPU-minutes."]}}